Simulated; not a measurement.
{"formula": "MgGe(BO3)2", "space_group": "R-3", "property": "band gap", "method": {"name": "HSE06, without phonons or spin–orbit coupling, but for the values that name the coupling", "program": "dft"}, "notes": ["Coordinates of k are in the reciprocal axes of the conventional cell."], "structure": {"cell": {"a": 4.573, "c": 14.405}, "sites": [["Mg", "3a", 0, 0, 0], ["Ge", "3b", 0, 0, 0.5], ["B", "6c", 0, 0, 0.2418], ["O", "18f", 0.0219, 0.3112, 0.2441]], "relaxed_in": "r²SCAN", "starting_structure": "a calculated one, made by putting other elements into a structure from the Materials Project or the Crystallography Open Database and relaxing it with the learned potential PET-OMat"}, "values": {"band_gap_eV": 6.6, "gap_type": "indirect", "valence_top_at": "Γ", "conduction_bottom_at": "zone-boundary point k = (0, 0, 1.5)", "least_direct_gap_eV": 6.75, "least_direct_gap_at": "Γ", "band_gap_with_spin_orbit_eV": 6.59}, "ground_state": {"method": "r²SCAN", "program": "dft", "energy_above_hull_meV_per_atom": 0, "band_gap_eV": 5.4, "magnetic_order": "none"}, "notes_on_the_results": {"notes": ["The gap with spin–orbit coupling is HSE06's, less the 0.01 eV that the coupling takes from the gap in r²SCAN on this structure."], "on_the_method": {"known_error": "In our tests on 19 crystals other than halides to which it gave over 6 eV, HSE06 missed the measured gap, mostly an edge of absorption, by 0.65 eV on average, and was usually too narrow."}}, "run_times": {"this_property": ["HSE06 single point with band energies (10 atoms, 4×4×4 k-mesh, bands at 2 k-points): 10 s on 16 vCPUs (AMD EPYC).", "r²SCAN+SOC single point with band energies (10 atoms, 100 k-points, with a search for the band edges over many further k-points): 7 s on 16 vCPUs (AMD EPYC).", "Together these used 4.5 vCPU-minutes.", "Of these, the runs added for a study of the band edges with spin–orbit coupling (methods run: r²SCAN+SOC) used 1.9 vCPU-minutes.", "A calculation may also rest on runs that weren't added for it."]}}